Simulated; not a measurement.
{"fragment": "SiH3OCH3", "formula": "SiCH6O", "face": "NbSi₂(10-12)", "about": "Part of a network of reactions for the thermal atomic layer deposition of NbSi2 on itself. The slab was cut from the crystal at rev-vdW-DF2's lattice (a = 4.810, c = 6.607 Å), and is 7.6 Å thick, with its lowest 52% of atoms held and Si outermost. In rev-vdW-DF2 it had the lowest surface energy, by only 1 to 3%, of 24 endings of 6 low-index faces that aren't polar, each in its smallest cell, at chemical potentials midway between those of the film's equilibria with its two neighbouring solids. In rev-vdW-DF2's tests of this slab with Cl, CO and an adatom, a finer k-mesh than the energies' moved an energy of adsorption by up to 0.006 eV (0.5%), a wider cell (where the site was the same) by 0.01 eV (1.0%), and more held layers by 0.03 eV (2.5%), where the percentages are of those energies' mean size.", "method": "Plane-wave PAW DFT. rev-vdW-DF2 made the structures and vibrations, from starts that learned potentials proposed, and r²SCAN+rVV10, optB88-vdW and RPBE are single points on those structures. optB88-vdW is close kin to rev-vdW-DF2, so their agreement shows little, and RPBE has no dispersion, so it binds large fragments too weakly. A star marks what is adsorbed. Each fragment is alone in its cell on a clean face, where a film that grows is crowded and rough. Energies are electronic, with no zero-point energy unless they say so. The slab is Nb27Si60, with its lowest 45 atoms held, in a cell of 1.53 nm² by 25 Å, with a dipole correction. Its k-mesh is 2×2 shifted for structures and 3×3 shifted for energies, which are extrapolated from a Gaussian smearing of 0.2 eV. Each energy had a search for lower electronic states. rev-vdW-DF2's also tested for a magnet, and the other methods have spin only where it found one. Free molecules and solids were relaxed in rev-vdW-DF2 too, in cells and meshes of their own, and each method has one cutoff for them and the slab. Atoms count as bonded within 1.22 times the sum of their covalent radii plus 0.1 Å, and hollows of different stacking aren't told apart. Wavenumbers are with the slab held still, so by the reduced mass the stretch of a bond to one of its atoms is too low, by up to about half where that atom is much the lighter.", "search": "The learned potential PET-MAD relaxed 112 starts, which were made by bringing the free molecule down onto the face, and as that could put its centre on the slab, 48 more that were docked. It then tried 64 changes to the lowest. Another learned potential relaxed 144 more starts. DFT relaxed 5 of the proposed structures.", "known_errors": ["Against 9 binding energies of H, O and small molecules on Ru, Rh and Ir, derived from measurements, the mean absolute error was 0.33 eV (29% of the mean size) in rev-vdW-DF2, 0.49 (43%) in r²SCAN+rVV10, 0.33 (29%) in optB88-vdW and 0.29 (25%) in RPBE. In rev-vdW-DF2, all of them were too strong. RPBE's error is mostly that of NH₃ and two alkanes, which it binds too weakly or not at all. In rev-vdW-DF2, 7 differences between them of over 0.2 eV (0.61 on average) were 25% off, and 100% had the right sign. So rev-vdW-DF2 missed our pass mark (0.2 eV and 25%, with differences under 50% off and 85% right in sign). Trends between faces are barely tested. No measured case had a halogen, a precursor or a large ligand, or was on Mo or a compound.", "A random 75 early fragments were searched again, about three times as hard and from another seed. In rev-vdW-DF2 that found a state over 0.1 eV lower (3% of a mean formation energy) in 6 of them, by at most 0.8 eV. The larger ones among them had had about 50 to 65 starts on PET-MAD, where later ones have 112."], "first_starts_that_became_something_else_on_PET-MAD": {"SiH2OCH3* + H*": 2}, "adsorption_energy_eV": {"reaction": "SiH3OCH3(g) → SiH3OCH3*", "rev-vdW-DF2": -1.18, "r²SCAN+rVV10": -1.27, "optB88-vdW": -1.0, "RPBE": -0.26, "range": "1.01 eV, 109% of their mean size (0.27 eV without RPBE)", "signs": "agree"}, "formation_energy_eV": {"reaction": "CH4(g) + H2O(g) + SiH4(g) → SiH3OCH3* + 2 H2(g)", "rev-vdW-DF2": -0.7, "r²SCAN+rVV10": -0.71, "optB88-vdW": -0.59, "RPBE": 0.52, "range": "1.23 eV, 195% of their mean size (0.12 eV without RPBE)", "signs": "differ, but only by RPBE's"}, "desorption": {"about": "Whole, by detailed balance with an ideal gas, assuming that every collision sticks with no barrier, on 15 sites a nm². It may react sooner. The adsorbate's atoms vibrate harmonically on a rigid slab, with imaginary modes and those under 50 cm⁻¹ raised to that, which understates the entropy of what is loosely bound.", "°C": [200, 300, 400], "rev-vdW-DF2_zero_point_change_on_adsorbing_eV": -0.0, "free_energy_of_adsorption_at_10_Pa_eV": {"rev-vdW-DF2": [0.18, 0.47, 0.75], "r²SCAN+rVV10": [0.09, 0.38, 0.66], "optB88-vdW": [0.36, 0.65, 0.93]}, "log10_rate_constant_per_s": {"rev-vdW-DF2": [5.9, 8.1, 9.5], "r²SCAN+rVV10": [5.0, 7.3, 8.8], "optB88-vdW": [7.9, 9.7, 10.9], "range": [2.9, 2.4, 2.1]}, "unbound_at_this_structure_or_too_weakly_bound_for_a_rate_in": ["RPBE"]}, "in_rev-vdW-DF2": {"bonded": "O to 1 Si; Si to 2 Nb and 1 Si; H to 1 Nb (×2)", "bonds_to_the_slab_Å": {"O5–Si(s)": [1.9], "Si6–Si(s)": [2.57], "Si6–Nb(s)": [2.61, 2.64], "H7–Nb(s)": [1.91], "H8–Nb(s)": [1.9]}, "own_bonds_Å": {"C1–H2": 1.1, "C1–H3": 1.1, "C1–H4": 1.1, "C1–O5": 1.45, "O5–Si6": 1.83, "Si6–H7": 1.69, "Si6–H8": 1.72, "Si6–H9": 1.49}, "bader_charge_e": -0.81, "bader_charges_e": {"C1": 0.43, "H2": 0.04, "H3": 0.05, "H4": 0.03, "O5": -1.4, "Si6": 1.78, "H7": -0.58, "H8": -0.53, "H9": -0.64}, "work_function_eV": {"clean": 4.98, "with_it": 4.36}, "d_band_centre_of_the_bonded_atoms_when_clean_eV": 0.62, "largest_move_of_a_slab_atom_Å": 0.16, "wavenumbers_cm-1": "82 113 132 144 194 265 283 356 471 552 615 710 721 956 1024 1132 1146 1221 1406 1427 1433 1445 1456 2146 2936 3019 3048", "poses_and_their_eV_above_it_on_the_structures_mesh": [["O to 1 Si; Si to 2 Nb and 1 Si; H to 1 Nb (×2)", 0.0], ["O to 1 Si; Si to 1 Nb and 1 Si; H to 1 Nb", 0.03], ["Si to 2 Nb and 1 Si; H to 1 Nb (×2)", 0.06], ["O to 1 Nb; Si to 2 Nb and 1 Si; H to 1 Nb", 0.25]], "structure_Å": "C1 0.00 0.00 2.90; H2 -0.56 0.18 3.83; H3 0.92 0.60 2.88; H4 0.25 -1.07 2.80; O5 -0.83 0.43 1.80; Si6 -2.29 -0.49 1.19; H7 -1.31 -1.86 1.24; H8 -2.92 1.06 0.78; H9 -3.08 -0.73 2.44; Si(s) -0.18 0.37 0.01; Nb(s) -2.65 0.75 -1.08; Nb(s) -1.29 -2.09 -0.66"}, "doubts": ["Some of these results are doubtful; see the notes after them."], "notes_on_the_results": {"doubts": ["In DFT 1 of its 5 starts didn't stay whole, and the lowest of those became SiH2OCH3* + H*, so this minimum may be a high and short-lived one, whose energy is no guide to how strongly the face binds it."]}, "run_times": ["a search for a fragment's poses with the learned potential PET-MAD (96 atoms): 997 s on 16 vCPUs (Intel Xeon).", "relaxations with a learned potential, and not DFT (96 atoms): 40 s on one shared H100.", "rev-vdW-DF2 relaxation of a slab, 6 runs (87 to 96 atoms): 33 to 250 s each on 16 vCPUs (AMD EPYC, Intel Xeon).", "rev-vdW-DF2 single point on a slab, with a search for lower electronic states, 4 runs (87 to 96 atoms): 16 to 364 s each on 16 vCPUs (AMD EPYC, Intel Xeon).", "r²SCAN+rVV10 single point on a slab, with a search for lower electronic states, 2 runs (87 to 96 atoms): 89 to 223 s each on 16 vCPUs (AMD EPYC, Intel Xeon).", "optB88-vdW single point on a slab, with a search for lower electronic states, 2 runs (87 to 96 atoms): 48 to 133 s each on 16 vCPUs (AMD EPYC, Intel Xeon).", "RPBE single point on a slab, with a search for lower electronic states, 2 runs (87 to 96 atoms): 24 to 131 s each on 16 vCPUs (AMD EPYC, Intel Xeon).", "rev-vdW-DF2 force constants of an adsorbate by finite differences in the DFT code, 2 runs (96 atoms): 312 to 420 s each on 16 vCPUs (AMD EPYC)."]}